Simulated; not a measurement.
{"formula": "LaRuRhGa2", "space_group": "I-4m2", "property": "plasma frequency and Fermi velocity", "method": {"name": "r²SCAN", "program": "The DFT code and BoltzTraP2 26.3.1", "known_error": "In our tests on 28 metals, its plasma frequencies missed the measured ones by 13% in the median and were mostly too high, most of all in the magnets Fe and FeSn, at 1.7 and 2.6 times the measured."}, "notes": ["BoltzTraP2 interpolated the bands from 528 irreducible k-points. The sums over the Fermi surface are at 300 K, without spin–orbit coupling. The plasma frequency is Drude's, unscreened. All electrons are taken to have one mean free path λ, which isn't calculated. Correlations that make electrons heavier are left out."], "structure": {"cell": {"a": 4.419, "c": 9.624}, "sites": [["La", "2a", 0, 0, 0], ["Ru", "2c", 0, 0.5, 0.25], ["Rh", "2d", 0, 0.5, 0.75], ["Ga", "4e", 0, 0, 0.3638]], "relaxed_in": "r²SCAN", "starting_structure": "a calculated one from the Alexandria database"}, "values": {"plasma_frequency_eV": 2.5, "rms_fermi_velocity_1e5_m_per_s": 3.5, "resistivity_times_mean_free_path_1e-16_ohm_m2": 30.9, "lowest_plasma_frequency_eV": 2.36, "highest_plasma_frequency_eV": 2.75, "resistivity_times_mean_free_path_along_best_axis_1e-16_ohm_m2": 24.2, "resistivity_times_mean_free_path_along_worst_axis_1e-16_ohm_m2": 35.9}, "ground_state": {"method": "r²SCAN", "program": "dft", "energy_above_hull_meV_per_atom": 0, "magnetic_order": "none"}, "notes_on_the_results": {"notes": ["The plasma frequency is 2.36 eV in the ab plane and 2.75 along c, with a root mean square of 2.50. On their own k-mesh, these sums have 0.37 states per eV and atom at the Fermi level.", "The resistivity times λ is 35.9 × 10⁻¹⁶ Ω m² in the ab plane and 24.2 along c, with a harmonic mean of 30.9."]}, "run_times": {"this_property": ["r²SCAN single point with band energies, 4 runs (5 atoms, 512 k-points): from 17 s (bands at 89 k-points) to 30 s (bands at 320 k-points) on 4 vCPUs (AMD EPYC), summing to 1.7 min.", "r²SCAN single point with band energies (5 atoms, 512 k-points, bands at 528 k-points): 16 s on 16 vCPUs (AMD EPYC).", "BoltzTraP2, band interpolation and Boltzmann transport, 3 runs (5 atoms, 4 bands): from 5 s (89 irreducible k-points) to 5 s (528 irreducible k-points) on 4 vCPUs (Intel Xeon), summing to 15 s.", "Together these used 12 vCPU-minutes."]}}